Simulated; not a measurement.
{"formula": "Sr3Ga2P4", "space_group": "C2/c", "property": "point defect", "of": {"defect": "Fe on Ga's site"}, "method": {"name": "r²SCAN supercell at one k-point, searched from several starting structures in PBEsol, corrected for its size, and set against HSE06's band edges", "program": "VASP 6.6.1, with our DFT code for the band edges and the permittivity, and pydefect 0.10.1 for the correction", "known_error": "Twenty-nine levels of Ti to Cu, nearly all in tetrahedral semiconductors, were 0.2 eV from measured ones on average, but both in gaps of over 3.5 eV were 0.8 too high; formation energies were 0.5 eV off for Schottky and Frenkel pairs, nearly all in halides, and a like calculation of neutral oxygen vacancies was 0.8 eV off."}, "notes": ["Charges from +3 to −3 were calculated, in a supercell of 54 atoms whose images lie 10.2 Å apart. There, at one mean-value k-point, away from Γ, VASP relaxed 35 defect structures with PBEsol, and then, with r²SCAN, the best at each charge that the defect held. A relaxation stops, often at its first step in the second functional, once it is predicted to gain under 4 meV more in the first or 8 meV in the second, and that gain is counted. One that runs out of steps may have up to 50 meV left. The size correction (after Kumagai and Oba) uses a static permittivity of 14.8 to 18.5 by axis.", "The remaining notes are on the crystal's structure and ground state.", "The gap in r²SCAN is typically 20 to 30% too narrow, by our tests."], "caution": "Some of these results are doubtful; see the notes after them.", "structure": {"cell": {"a": 13.201, "b": 10.219, "c": 6.661, "beta": 90.41}, "sites": [["Sr", "4e", 0, 0.1003, 0.25], ["Sr", "8f", 0.1235, 0.3712, 0.5393], ["Ga", "8f", 0.2037, 0.1205, 0.9174], ["P", "8f", 0.1194, 0.3231, 0.0224], ["P", "8f", 0.1581, 0.0817, 0.5757]], "relaxed_in": "r²SCAN", "starting_structure": "a calculated one from the Materials Project"}, "values": {"host_band_gap_eV": 1.77, "stable_charges": [1, 0, -1, -2], "transition_levels": [{"charges": "+1/0", "above_valence_band_eV": 0.08, "below_conduction_band_eV": 1.69}, {"charges": "0/-1", "above_valence_band_eV": 0.93, "below_conduction_band_eV": 0.85}, {"charges": "-1/-2", "above_valence_band_eV": 1.64, "below_conduction_band_eV": 0.14}], "formation_energy_with_fermi_level_at_valence_band_top_eV": {"+2": 1.09, "+1": 0.59, "0": 0.67, "-1": 1.6, "-2": 3.24, "-3": 5.42}, "formation_energy_with_fermi_level_in_mid_gap_eV": 0.67, "growth_for_these_energies": {"favours_the_defect": "most", "chemical_potentials_from_elements_at_0_K_eV": {"Fe": -0.48, "Ga": -0.72}, "in_equilibrium_with": ["solid Sr₃GaP₃", "solid Sr₃P₄ from the Materials Project", "solid SrFe₂P₂ from the Materials Project"]}, "unpaired_electrons": {"+1": 4, "0": 5, "-1": 4, "-2": 3}, "capture_of_a_carrier": {"charge_before": -1, "captures": "hole", "zero_phonon_line_eV": 0.93, "relaxation_energy_eV": 0.23, "mean_phonon_energy_meV": 27, "huang_rhys_factor": 8.5, "classical_barrier_to_nonradiative_capture_eV": 0.54, "emission_peak_if_radiative_eV": 0.7, "emission_width_at_300_K_eV": 0.27}}, "ground_state": {"method": "r²SCAN", "program": "our DFT code", "energy_above_hull_meV_per_atom": 0, "magnetic_order": "none"}, "notes_on_the_results": {"notes": ["Aligned by the mean electrostatic potential, HSE06's valence-band top lies 0.24 eV below r²SCAN's, and its conduction-band bottom 0.11 eV above r²SCAN's, whose gap is 1.42 eV with the supercell's settings. Unless it is said below, a deep level stays put while those edges move, so its depth changes by that edge's shift.", "At a charge of −1, with four unpaired electrons and 92% of the atoms' spin on one Fe, it has 4 P at 2.37 to 2.46 Å, where Ga had 4 P at 2.38 to 2.45 Å. At a charge of −2, with three unpaired electrons and 97% of the atoms' spin on one Fe, it has 4 P at 2.35 to 2.58 Å, where Ga had 4 P at 2.38 to 2.45 Å. At a charge of 0, with five unpaired electrons and 85% of the atoms' spin on one Fe, it has 4 P at 2.35 to 2.42 Å, where Ga had 4 P at 2.38 to 2.45 Å. At a charge of +1, with four unpaired electrons and 91% of the atoms' spin on one Fe, it has 4 P at 2.29 to 2.36 Å, where Ga had 4 P at 2.38 to 2.45 Å.", "At a charge of −1 the defect can capture a hole from the valence-band top, which frees 0.93 eV. The atoms then move, by 2.4 amu^½ Å in mass-weighted distance, and give 0.23 eV to phonons, so the emission peaks at 0.70 eV. Of that relaxation, 0.10 eV is the correction for the cell's size, mostly for the ions' polarisation beyond it. The motion and its forces are only those within the cell. By the forces that set off that motion, the phonons' mean energy is 27 meV, and so the Huang–Rhys factor is 8.5. That makes the band 0.18 eV wide at half its height in the cold, and 0.27 eV at 300 K. The two states' parabolas cross 0.54 eV up, which is the classical barrier to capture without light. Any error in HSE06's gap passes into these energies. Stiff modes rule the phonons' mean energy, so the Huang–Rhys factor is a lower bound. This isn't the light of a transition within Fe's own d or f shells, which wasn't calculated. In our tests in GaN, this method's emission peaks were 0.15 to 0.9 eV too low.", "Where Fe has a partly filled d or f shell, its levels are less sure, since r²SCAN misplaces such a shell. That near the conduction-band bottom, and at so high a charge, (−1/−2) may not lie in the gap at all, given the error of the correction for the cell's size.", "With the Fermi level at the valence-band top, the formation energy is 1.62 eV at a charge of +3. By these runs that charge is never stable, and in a larger cell the defect may not keep it.", "With the Fermi level less than 0.17 eV below the conduction-band bottom its energy is below zero, so it would form until it had pushed the Fermi level back.", "At a charge of +2, where it isn't stable, the last carriers may be the band's own, which only so small a cell holds near the defect. The level (+1/0) lies inside r²SCAN's own valence band, and would leave the gap if it moved with that edge to HSE06's. The level (+1/0) lies so near the valence-band top that the charge +1 may not be stable. Only the nearest neighbours are listed, so longer bonds may be left out.", "The remaining notes are on the crystal's structure and ground state.", "Learned potentials relaxed some other structures of this formula and put them higher, and DFT didn't calculate them, so one may still be lower."]}, "run_times": {"this_property": ["Our DFT code, r²SCAN single point (18 atoms, 24 k-points): 11 s on 4 vCPUs (AMD EPYC).", "Our DFT code, HSE06 single point with band energies (18 atoms, 36 k-points, bands at 4 k-points): 2.8 min on 32 vCPUs (AMD EPYC).", "Our DFT code, r²SCAN single point with band energies (18 atoms, 50 k-points, bands at 4 k-points): 15 s on 4 vCPUs (AMD EPYC).", "Our DFT code, r²SCAN DFPT Γ-point phonons, permittivity and Born charges with their ground state (18 atoms, 32 k-points, further k-points of its own for the field's response): 2.4 min on 16 vCPUs (AMD EPYC).", "pydefect, finite-size charge corrections, 39 runs: 2 to 4 s each on 4 vCPUs (AMD EPYC), summing to 1.7 min.", "Its runs, timed or not, include those on the perfect crystal, and any on an element, but not those behind its hull of competing phases."]}}